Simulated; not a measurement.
{"formula": "BaIrGa2", "space_group": "P6_3/mmc", "property": "relaxed structure and formation energy", "method": {"name": "r²SCAN", "program": "dft", "known_error": "On alloys and other crystals with few anions or none in our tests, it missed measured formation enthalpies by 0.05 eV per atom and volumes by 1.5% on average. Its competing phases and elements may have used any of our builds. Put on one zero, their energies agreed within 0.13 meV per atom in nine of ten, but about one magnetic run in fifty ended in another state."}, "notes": ["A learned potential took the relaxation's first steps, and DFT finished it. No distortion of lower symmetry was looked for, except any that an order of spins or orbitals brings, so the crystal may be unstable against one.", "The values with spin–orbit coupling rest on a further run, with no atom moved. All the others leave it out.", "The hull is built from a list of measured and predicted phases of these elements, in the same method. Most of those were relaxed by a learned potential and then loosely by DFT, which in a few left the potential's cell as it was.", "In our tests the cohesive energies of 22 transition metals missed by 0.4 eV per atom on average, and a compound carries its elements' errors in proportion.", "The states at the Fermi level are averaged over about 0.1 eV.", "The formation energy is relative to bcc Ba, fcc Ir and α-Ga."], "values": {"formation_energy_eV_per_atom": -0.584, "energy_above_hull_meV_per_atom": 37, "cohesive_energy_eV_per_atom": 4.29, "band_gap_eV": 0.0, "states_at_fermi_level_per_eV_per_atom": 0.72, "unenhanced_sommerfeld_coefficient_mJ_per_K2_per_mol_of_atoms": 1.69, "density_g_per_cm3": 8.24, "volume_Å3_per_atom": 23.64, "magnetic_order": "none", "formation_energy_with_spin_orbit_eV_per_atom": -0.578, "band_gap_with_spin_orbit_eV": 0.0, "states_at_fermi_level_with_spin_orbit_per_eV_per_atom": 0.67, "dimensions_of_bonding": 3, "is_polar": false, "nearest_neighbours_Å": {"Ir–Ga": 2.55, "Ba–Ga": 3.43}, "neighbours": {"Ba": "8 Ga (6 at 3.43 and 2 at 3.55 Å), 6 Ir at 3.86 Å and 6 Ba at 4.30 Å", "Ir": "6 Ga at 2.55 Å and 6 Ba at 3.86 Å", "Ga": "3 Ir at 2.55 Å, 3 Ga at 2.74 Å and 4 Ba (3 at 3.43 and 1 at 3.55 Å)"}, "lowest_mixture_of_other_formulas": [{"formula": "BaIr2Ga2", "space_group": "Fddd", "share_of_atoms": 0.625, "formation_energy_eV_per_atom": -0.648, "structure_is_from": "OQMD"}, {"formula": "BaGa2", "space_group": "P6/mmm", "share_of_atoms": 0.375, "formation_energy_eV_per_atom": -0.577, "structure_is_from": "the Materials Project"}], "energy_above_that_mixture_meV_per_atom": 37}, "structure": {"cell": {"a": 4.295, "c": 11.839}, "sites": [["Ba", "2c", "1/3", "2/3", 0.25], ["Ir", "2a", 0, 0, 0], ["Ga", "4f", "1/3", "2/3", 0.5494]], "relaxed_in": "r²SCAN", "before_relaxation": {"source": "a calculated one from the Alexandria database", "space_group": "P6_3/mmc", "cell": {"a": 4.34, "c": 11.87}, "sites": [["Ba", "2c", "1/3", "2/3", 0.25], ["Ir", "2a", 0, 0, 0], ["Ga", "4f", "1/3", "2/3", 0.5508]]}}, "notes_on_the_results": {"notes": ["Another structure of this formula, one built by analogy with a form of BaIrIn₂, in space group Cmcm, lies 6 meV per atom below the crystal. That structure has a formation energy of −0.590 eV per atom and 23.3 Å³ per atom, and is listed with 8 atoms in its primitive cell. On its own mesh of k-points, that structure's gap is zero in r²SCAN.", "No lower state came from starting with parallel or opposed spins."]}, "run_times": {"relaxation_and_ground_state": ["The learned potential PET-MAD, first guess at the structure, which DFT may not use (8 atoms): 17 s on 4 vCPUs (AMD EPYC).", "r²SCAN single point, 8 runs: from 10 s (8 atoms, 192 k-points, light settings) to 42 s (16 atoms, 128 k-points, spin-polarised, light settings) on 4 vCPUs (Intel Xeon), summing to 2.3 min.", "r²SCAN single point, 2 runs (16 atoms, 96 k-points, spin-polarised, light settings): 12 s each on 16 vCPUs (Intel Xeon).", "r²SCAN relaxation (8 atoms, 324 k-points, 5 steps): 24 s on 4 vCPUs (Intel Xeon).", "r²SCAN single point with band energies (8 atoms, 324 k-points, bands at 120 k-points): 27 s on 4 vCPUs (Intel Xeon).", "r²SCAN single point with density of states (8 atoms, 147 k-points, 1,176-point k-mesh for the density of states): 20 s on 4 vCPUs (Intel Xeon).", "r²SCAN+SOC single point with density of states (8 atoms, 147 k-points, 1,176-point k-mesh for the density of states): 19 s on 16 vCPUs (Intel Xeon).", "Together these used 27 vCPU-minutes."]}}